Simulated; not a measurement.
{"formula": "MnCoGa2", "space_group": "I4/mmm", "property": "Bader charges", "method": {"name": "r²SCAN, with Bader's analysis of the density", "program": "our DFT code", "known_error": "In our tests on over 100 crystals, our DFT code's and VASP's mean charges of an element differed by 0.01 e in the median, and by about 0.3 e at most, in perchlorates, where our DFT code's match a calculation with all the electrons."}, "notes": ["A Bader charge is not an oxidation state: in a salt it's usually smaller, and in an alloy it also counts how the atoms share the space.", "Our own script averages the atoms' charges, and gives any maximum of the density on a bond between two like atoms of a non-metal or metalloid to those atoms.", "Electrons between the atoms, as in an electride, count as an atom's unless the density has a maximum there.", "The remaining notes are on the crystal's structure and ground state.", "r²SCAN puts the magnetic metals Cr, Fe and Co too low in energy beside many of their compounds, so one that has been made can seem unstable, most of all where that element is among its competing phases.", "r²SCAN can give a metal moments that are too large, or that the real one lacks, and can choose the wrong order."], "values": {"mean_charges_e": {"Mn": 0.46, "Co": -0.25, "Ga": -0.11}, "mean_basin_volumes_Å3": {"Mn": 11.5, "Co": 12.9, "Ga": 13.9}}, "structure": {"cell": {"a": 3.804, "c": 7.228}, "sites": [["Mn", "2a", 0, 0, 0], ["Co", "2b", 0, 0, 0.5], ["Ga", "4d", 0, 0.5, 0.25]], "relaxed_in": "r²SCAN", "starting_structure": "a calculated one from the Alexandria database"}, "ground_state": {"method": "r²SCAN", "program": "our DFT code", "energy_above_hull_meV_per_atom": 50, "magnetic_order": "antiferromagnetic"}, "notes_on_the_results": {"notes": ["The remaining notes are on the crystal's structure and ground state.", "The crystal's relaxation began in space group Fmmm with 4 atoms in the primitive cell, and ended within 0.03 Å of the higher symmetry of space group I4/mmm."]}, "run_times": {"this_property": ["Our DFT code, r²SCAN single point with Bader charges (8 atoms, 810 k-points, spin-polarised): 42 s on 4 vCPUs (AMD EPYC)."]}}